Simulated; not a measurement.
{"formula": "Ce2TaS6", "space_group": "P2_1/c", "property": "band gap", "method": {"name": "HSE06, without phonons or spin–orbit coupling", "program": "dft", "known_error": "In our tests HSE06 left no gap in two magnets that are measured to have one of about 1 eV or more."}, "notes": ["The calculation keeps the crystal's symmetry, so it could miss a gap that needs orbitals or charges to order, or atoms to pair.", "The remaining notes are on the crystal's structure and ground state.", "r²SCAN leaves the 4f electron of trivalent Ce at the Fermi level, which can make an insulator a metal. A partly filled 4f shell has several states in r²SCAN, and a calculation can end in one that is up to 0.1 eV per atom above the lowest.", "r²SCAN can give a metal moments that are too large, or that the real one lacks, and can choose the wrong order."], "caution": "The crystal's structure or ground state is in some doubt; see the notes after the results.", "values": {"band_gap_eV": 0.0, "sizes_of_the_largest_moments_within_atomic_spheres_μB": {"Ce": 0.83, "S": 0.14}}, "structure": {"cell": {"a": 6.257, "b": 7.313, "c": 10.683, "beta": 124.31}, "sites": [["Ce", "4e", 0.2841, 0.1141, 0.7491], ["Ta", "2a", 0, 0, 0], ["S", "4e", 0.1399, 0.0335, 0.2617], ["S", "4e", 0.211, 0.7006, 0.0587], ["S", "4e", 0.3843, 0.1652, 0.0576]], "relaxed_in": "r²SCAN", "starting_structure": "a calculated one from the Alexandria database"}, "ground_state": {"method": "r²SCAN", "program": "dft", "energy_above_hull_meV_per_atom": 7, "band_gap_eV": 0.0, "band_gap_with_spin_orbit_eV": 0.0, "magnetic_order": "ferromagnetic", "kind_of_order_is_decided_in_this_method": false}, "notes_on_the_results": {"notes": ["It isn't counted as a half-metal in HSE06: the minority spin has a gap of 1.67 eV, but the Fermi level lies at or beyond its lower edge.", "The remaining notes are on the crystal's structure and ground state.", "The magnetic order is undecided, since the lowest states are too close to rank with confidence."]}, "run_times": {"this_property": ["HSE06 single point with band energies (18 atoms, 36 k-points, bands at 13 k-points, spin-polarised): 38 min on 16 vCPUs (AMD EPYC).", "HSE06 single point with band energies (18 atoms, 36 k-points, bands at 13 k-points, spin-polarised): 21 min on 32 vCPUs (Intel Xeon).", "PBEsol+U single point, with its SCF unconverged, 2 runs (18 atoms, 8 k-points, spin-polarised): 10 to 13 min each on 4 vCPUs (Intel Xeon).", "PBEsol+U single point, 2 runs (18 atoms, 8 k-points, spin-polarised): 36 s to 13 min each on 4 vCPUs (Intel Xeon).", "PBEsol+U search for the lowest filling of the orbitals (18 atoms, 8 k-points, spin-polarised, light settings): 12 min on 4 vCPUs (Intel Xeon).", "Together these used 25 vCPU-hours."]}}